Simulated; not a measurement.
{"defect": "N in place of O", "place": "2.6 Å into the amorphous SiO₂ from interface 2, the N face, (000-1), of GaN under SiO₂", "stack": "SiO₂ on the polar faces of GaN", "series": ["N on the O site of amorphous SiO₂ in a stack of SiO₂ on the polar faces of GaN, by its depth at interface 2, the N face, (000-1), of GaN under SiO₂"], "model": "The clean cell has 266 atoms and is 11.5 × 11.5 Å in the plane. It repeats 12 Å of GaN and 13 Å of amorphous SiO₂, with no vacuum. In the plane the GaN has r²SCAN's lattice constant (a = 3.184 Å). The film is one small, fully bonded network of about 2.3 g/cm³, which stands in for the glass. Interface 1 has 12 Ga–O bonds to the film. Interface 2 has seven N–Si and four N–Ga bonds to the film, with four Ga atoms in the film beside it. Both faces' bonding was chosen by counting electrons, to fill every bond and to offset the crystal's polarisation. The cell has one threefold Ga atom and three threefold O atoms. The cell is one of 48 networks that were annealed by switching bonds under a model of springs, with six H atoms on chosen sorts of site. The learned potential PET-MAD relaxed the lowest, and r²SCAN chose among eight for a low energy, a clean gap, a small field in the channel and a usual density. The cell was aged until 47 anneals and pushes with PET-MAD proposed nothing that r²SCAN put 0.01 eV lower. r²SCAN then relaxed its atoms and its period. A real interface has many local structures, and this is only one.", "method": "Plane-wave PAW DFT in our DFT code, with waves that fade out about a cutoff of 510 eV and end at 561, the one k-point (¼, ¼, ¼) and 0.01 eV of Gaussian smearing. The meta-GGA r²SCAN and the screened hybrid HSE06 each relaxed all the atoms, at a fixed lattice. The learned potential PET-MAD, which knows no charge, relaxed 52 starts near this site and proposed 13 forms. Rough neutral single points, and then the relaxed states' orbitals, suggested which charges could be stable with the Fermi level between about -1.0 and 4.8 eV on HSE06's scale below. No charge past ±4 was tried, nor past ±2 in a cell that differs from the clean one only by an O atom or an added H. This case is an exception, as its search went on to +5. r²SCAN relaxed the likeliest forms, and some that were built by rule, with the charge +5, +3, +2, +1, 0 or −1. In each charge that it held, it also relaxed any new form among the lowest two that another learned potential found from those forms and 32 or more distortions. That search had two rounds, whose starts and forms are counted together, repeats included. The second had more and other distortions, and handed up to twice as many forms to r²SCAN. There were also starts with the guest bonded to nearby O atoms, as nitrite, sulfite or selenite, and with any H of its own as a proton beside it. HSE06 relaxed the lowest of them and further starts, with the charge +5, +3, +2, +1, 0 or −1. Each charge's lowest state was then solved again, in every functional, with a free spin and a search for lower electronic states. A charge counts only if it stays at the defect. Its periodic images are removed by this study's own solution of Komsa and Pasquarello's model, with a Gaussian charge and a fitted dipole between layers of calculated permittivity, lined up at the far atoms. As a check, HSE06 relaxed each state again in a cell of twice the area, without that search. A layer's band edges are calculated apart, in the same functional on a k-mesh, and lined up by the potential at its inner atoms. They are the bulk material's, and lack a thin layer's confinement, though a monolayer's are those of the lone sheet. A crystal's have r²SCAN's shift from spin–orbit coupling, which nothing else has, and a glass's lie in the tails of its bands. No energy has vibrations or temperature.", "known_errors": "Against 10 measured levels of dangling bonds at Si and SiC under SiO₂, HSE06 was 0.58 eV off on average (28% of the gap). That failed our check, as it did no better between like cases than predicting no change. On Si its +1/0 levels were on average 0.31 eV too low (28%), and its 0/−1 levels 0.13 eV too high (12%). On SiC those of a C adatom over a second-layer C, which may not be the measured centre, were 2.01 eV too high (62%). On the hollow site, which was tried afterwards, its +1/0 level was 0.43 eV too low (13%), and its 0/−1 level 0.92 eV too high (28%). Against 46 measured levels of main-group defects in bulk crystals, placed in the middle of such stacks' channels, HSE06 gave a value for 43, and was 0.13 eV off on average (7% of the gap). That missed our marks, but beat predicting no change between like cases. Against 24 measured levels of transition metals placed likewise, HSE06 was 0.18 eV off on average (13% of the gap). That passed our check. Against 9 measured levels in insulators, which are less surely assigned, HSE06 gave a value for 7, and was 0.54 eV off on average (8% of the insulator's calculated gap), mostly too low. That missed our marks, but beat predicting no change between like cases. Against 36 measured valence offsets at insulators, HSE06 was 0.73 eV off on average (36% of their size), mostly too low. That missed our marks, but beat predicting no change between like cases. HSE06's isotropic hyperfine couplings were a median of 22% from 9 measured ones. That missed our marks, but beat predicting no change between like cases. This stack's HSE06 barrier for holes from GaN into amorphous SiO₂, at its (0001) face, is 1.16 eV (53%) under the median of 4 laboratories' measurements, which span 1.4 eV. This stack's HSE06 barrier for holes from GaN into amorphous SiO₂, at its (000-1) face, is 1.60 eV (60%) under the median of 2 laboratories' measurements, which span 1.1 eV. This stack's HSE06 barrier for electrons from GaN into amorphous SiO₂, at its (0001) face, is 0.31 eV (11%) over one laboratory's measurement. This stack's HSE06 barrier for electrons from GaN into amorphous SiO₂, at its (000-1) face, is 1.10 eV (52%) over one laboratory's measurement. A 4×4 k-mesh moved r²SCAN's formation energies of seven defects by up to 0.03 eV (about 1%) in a stack on Si that is 12 Å wide, and a Si vacancy's by 0.18 eV (about 5%) in one of 11 Å. The search for forms had one round unless the method says two, and it can miss a lower one, above all in a glass. After one round, a harder search put some charge over 0.1 eV lower in r²SCAN in 18 of 70 random defects, by 0.55 eV on average (19% of those formation energies) and up to 1.3. After two, a third round did so in 8 of 50 others, by 0.47 eV on average (23% of those formation energies) and up to 1.0. A state with fewer than two unpaired electrons had our DFT code's light search for lower electronic states, and its standard one lowered none of 180 such states. In 139 defects, VASP's r²SCAN levels on the same structures differed by 0.02 eV on average (0.8% of the first layer's HSE06 gap).", "notes": ["In HSE06 these atoms have left their sites in the clean stack, by up to 2.4 Å: in charge +3 and +2, N267 and O160. The energies and levels of such a charge include that rearrangement.", "A cell of twice the area moves HSE06's energy of charge +2 by -0.26 eV, so the values aren't converged to better than that.", "The defect may have further levels in its own layer's wider gap, since a charge whose orbital lies in the bands of GaN can't be kept on it here."], "conventions": "Edges, levels and orbitals count from each functional's own valence edge of GaN, where that layer comes nearest to the defect. A formation energy has the Fermi level there, and exchanges atoms with N₂ molecules and O₂ molecules. Atoms keep their numbers in the clean stack. The near atoms' places count from the defect's centre, with z across the layers. Each is at its periodic image nearest that, so a bond may cross the cell's edge. An IAO charge is an atom's charge in our DFT code's intrinsic atomic orbitals. A distortion includes any shift of whole layers against each other, which so small a cell can exaggerate.", "the_site_in_the_clean_stack_in_HSE06": {"atoms": [{"atom": "O249", "bonds_angstrom": ["Si 1.630", "Si 1.638"], "bond_angles_degrees": [131.3], "iao_charge": -0.89}]}, "band_edges_eV": {"HSE06": {"GaN": {"valence": 0.0, "conduction": 3.21}, "amorphous SiO₂": {"valence": -1.04, "conduction": 6.43}}, "HISS": {"GaN": {"valence": 0.0, "conduction": 4.06}, "amorphous SiO₂": {"valence": -1.29, "conduction": 7.25}}, "TASK": {"GaN": {"valence": 0.0, "conduction": 3.11}, "amorphous SiO₂": {"valence": -0.88, "conduction": 7.62}}, "r²SCAN": {"GaN": {"valence": 0.0, "conduction": 2.36}, "amorphous SiO₂": {"valence": -0.76, "conduction": 5.61}}, "G₀W₀ from HSE06, in the bulk crystal, on HSE06's scale, with no like correction to the defect's levels": {"known_error": "G₀W₀'s edges aren't shown to be better than the hybrids'. It has no vertex terms or vibrations, its gap of Si is 1.41 eV, or 26% over the 1.12 measured at room temperature, and a start from r²SCAN made seven crystals' gaps 6 to 15% narrower.", "GaN": {"valence": -0.8, "conduction": 3.11}}}, "lowest held charges as the Fermi level rises through the gap of GaN": {"HSE06": ["+3", "+2", "+1", "0", "−1"], "HISS": ["+3", "+2", "+1", "0", "−1"], "TASK": ["+3", "+1", "0", "−1"], "r²SCAN": ["+2", "+1", "0", "−1"]}, "charge_transition_levels": [{"charges": "+3/+2", "eV": {"HSE06": 0.39, "HISS": 0.51, "TASK": 0.22, "r²SCAN": -0.36}, "against GaN": {"in the gap": ["HSE06", "HISS", "TASK"], "under the valence edge": ["r²SCAN"]}, "in_HSE06": {"both_charges_can_be_the_lowest": true, "note": "The two charges differ in their bonds, so the distortion and any relaxation energy include that rebonding, which may have a barrier.", "from the edges of GaN, eV": {"over_valence": 0.39, "under_conduction": 2.82}, "from the edges of amorphous SiO₂, eV": {"over_valence": 1.43, "under_conduction": 6.04}, "at the fixed atoms of charge +3": {"vertical_level_eV": 2.44, "relaxation_energy_eV": 2.05}, "eV in a cell of twice the area": 0.13}}, {"charges": "+2/+1", "eV": {"HSE06": 0.72, "HISS": 1.07, "TASK": 0.1, "r²SCAN": 0.05}, "against GaN": {"in the gap": ["HSE06", "HISS", "TASK", "r²SCAN"]}, "in_HSE06": {"both_charges_can_be_the_lowest": true, "mass_weighted_distortion_angstrom_root_u": 13.9, "note": "The two charges differ in their bonds, so the distortion and any relaxation energy include that rebonding, which may have a barrier.", "from the edges of GaN, eV": {"over_valence": 0.72, "under_conduction": 2.49}, "from the edges of amorphous SiO₂, eV": {"over_valence": 1.76, "under_conduction": 5.71}, "at the fixed atoms of charge +2": {"vertical_level_eV": 2.5, "relaxation_energy_eV": 1.79}, "eV in a cell of twice the area": 1.03}}, {"charges": "+1/0", "eV": {"HSE06": 1.27, "HISS": 1.43, "TASK": 0.36, "r²SCAN": 0.52}, "against GaN": {"in the gap": ["HSE06", "HISS", "TASK", "r²SCAN"]}, "in_HSE06": {"both_charges_can_be_the_lowest": true, "note": "The two charges differ in their bonds, so the distortion and any relaxation energy include that rebonding, which may have a barrier.", "from the edges of GaN, eV": {"over_valence": 1.27, "under_conduction": 1.94}, "from the edges of amorphous SiO₂, eV": {"over_valence": 2.31, "under_conduction": 5.16}, "eV in a cell of twice the area": 1.22}}, {"charges": "0/−1", "eV": {"HSE06": 2.14, "HISS": 2.64, "TASK": 1.41, "r²SCAN": 1.6}, "against GaN": {"in the gap": ["HSE06", "HISS", "TASK", "r²SCAN"]}, "in_HSE06": {"both_charges_can_be_the_lowest": true, "mass_weighted_distortion_angstrom_root_u": 10.0, "note": "The two charges differ in their bonds, so the distortion and any relaxation energy include that rebonding, which may have a barrier.", "from the edges of GaN, eV": {"over_valence": 2.14, "under_conduction": 1.07}, "from the edges of amorphous SiO₂, eV": {"over_valence": 3.18, "under_conduction": 4.29}, "at the fixed atoms of charge 0": {"vertical_level_eV": 3.84, "relaxation_energy_eV": 1.7}, "eV in a cell of twice the area": 2.11}}], "U = E(q+1) + E(q−1) − 2E(q), in eV, by q": {"+2": {"HSE06": 0.33, "HISS": 0.56, "TASK": -0.12, "r²SCAN": 0.42}, "+1": {"HSE06": 0.55, "HISS": 0.36, "TASK": 0.26, "r²SCAN": 0.46}, "0": {"HSE06": 0.87, "HISS": 1.21, "TASK": 1.04, "r²SCAN": 1.09}}, "charge_states": [{"charge": "+3", "formation_energy_eV": {"HSE06": 2.65, "HISS": 2.12, "r²SCAN": 4.73}, "in_HSE06": {"net_spin_moment_mu_B": 0, "atoms": [{"atom": "N267", "bonds_angstrom": {"O160": 1.183, "Si206": 1.882, "Ga157": 2.171}, "bond_angles_degrees": [115.9, 119.6, 124.4], "iao_charge": -0.05}, {"atom": "Ga157", "bonds_angstrom": {"O158": 1.787, "O159": 1.816, "N12": 1.985, "N267": 2.171}, "bond_angles_degrees": [96.1, 98.9, 102.1, 103.7, 113.0, 135.3], "iao_charge": 1.03, "iao_charge_in_the_clean_stack": 1.11}, {"atom": "O160", "bonds_angstrom": {"N267": 1.183}, "iao_charge": -0.09, "iao_charge_in_the_clean_stack": -0.87}, {"atom": "Si206", "bonds_angstrom": {"O251": 1.651, "O170": 1.73, "N11": 1.761, "N267": 1.882, "O246": 2.114}, "iao_charge": 1.6, "iao_charge_in_the_clean_stack": 1.72}], "new_bonds_angstrom": {"Ga157–N267": 2.17, "O160–N267": 1.18, "O170–Si206": 1.73, "Si179–O246": 1.68, "Si183–O224": 1.8, "Si206–N267": 1.88}, "broken_bonds_angstrom": {"Ga157–O160": 2.89, "O160–Si206": 2.67}, "largest_move_of_a_host_atom_angstrom": {"within 5 Å": 1.65, "beyond": 0.81}, "localised_orbitals": [{"eV": 1.56, "spin": "both", "filling": 0.0, "share_on_the_near_atoms": 0.98, "largest_shares": {"N267": 0.46, "O160": 0.41}}], "included_correction_for_periodic_images_eV": 1.28, "near_atoms_angstrom": {"O216": [-0.68, 0.78, 1.17], "Si179": [-0.89, -0.76, 1.64], "O246": [0.38, -1.8, 1.26], "N267": [2.27, -0.5, 0.4], "O160": [2.3, -0.56, -0.78], "O212": [-1.65, 1.49, -1.48], "Ga157": [2.1, 1.5, 1.24], "O164": [-2.21, -1.46, 1.09], "Si183": [-0.92, 0.63, -2.65], "O210": [-1.18, -0.93, -2.55], "O158": [1.61, 2.5, -0.15], "Si205": [-1.29, 2.27, 1.59], "O236": [0.54, 1.16, -2.95], "N6": [-0.65, -0.77, 3.37], "Si206": [2.47, -2.07, 1.43], "O213": [-0.18, 3.42, 1.34], "N12": [1.69, 1.49, 3.18], "O170": [1.78, -3.61, 1.05], "N11": [2.51, -1.61, 3.12], "O159": [3.85, 1.97, 1.22], "O251": [3.9, -2.78, 1.01]}}, "change of HSE06's formation energy in a cell of twice the area, eV": 0.0}, {"charge": "+2", "formation_energy_eV": {"HSE06": 3.04, "HISS": 2.63, "r²SCAN": 4.37}, "in_HSE06": {"net_spin_moment_mu_B": 1, "atoms": [{"atom": "N267", "bonds_angstrom": {"O160": 1.314, "Si206": 1.882, "Ga157": 2.039}, "bond_angles_degrees": [114.3, 118.4, 122.1], "iao_charge": -0.25}, {"atom": "O160", "bonds_angstrom": {"N267": 1.314, "Si183": 1.775}, "bond_angles_degrees": [145.7], "iao_charge": -0.38, "iao_charge_in_the_clean_stack": -0.87}, {"atom": "Ga157", "bonds_angstrom": {"O158": 1.797, "O159": 1.811, "N12": 2.023, "N267": 2.039}, "bond_angles_degrees": [96.0, 100.4, 101.8, 110.2, 113.5, 132.3], "iao_charge": 1.03, "iao_charge_in_the_clean_stack": 1.11}, {"atom": "Si206", "bonds_angstrom": {"O251": 1.674, "O170": 1.773, "N11": 1.796, "N267": 1.882, "O246": 2.015}, "iao_charge": 1.62, "iao_charge_in_the_clean_stack": 1.72}], "new_bonds_angstrom": {"Ga157–N267": 2.04, "O160–Si183": 1.78, "O160–N267": 1.31, "O170–Si206": 1.77, "Si179–O246": 1.69, "Si206–N267": 1.88}, "broken_bonds_angstrom": {"Ga157–O160": 2.9, "O160–Si206": 2.7}, "largest_move_of_a_host_atom_angstrom": {"within 5 Å": 2.01, "beyond": 0.72}, "hirshfeld_spins": {"N267": 0.58, "O160": 0.29}, "hyperfine_couplings_MHz": [{"atom": "O160", "isotope": "O-17", "isotropic": -35.9, "principal_values": [-142.6, 16.1, 18.9]}, {"atom": "N267", "isotope": "N-14", "isotropic": 43.5, "principal_values": [7.2, 9.6, 113.6]}, {"atom": "Ga157", "isotope": "Ga-69", "isotropic": -64.0, "principal_values": [-68.6, -63.6, -59.7]}, {"atom": "Si206", "isotope": "Si-29", "isotropic": 31.4, "principal_values": [28.9, 31.8, 33.6]}], "localised_orbitals": [{"eV": 1.86, "spin": "down", "filling": 0.0, "share_on_the_near_atoms": 0.96, "largest_shares": {"N267": 0.54, "O160": 0.26}}], "included_correction_for_periodic_images_eV": 0.59, "near_atoms_angstrom": {"O160": [1.02, -0.55, -0.64], "O216": [-0.82, 0.77, 1.2], "Si183": [-0.01, 0.26, -1.85], "N267": [1.86, -0.38, 0.35], "Si179": [-1.02, -0.77, 1.68], "O246": [0.23, -1.86, 1.36], "O212": [-1.12, 1.39, -1.51], "O210": [-0.86, -1.05, -2.22], "Ga157": [2.03, 1.47, 1.18], "O164": [-2.32, -1.46, 1.1], "O158": [1.54, 2.53, -0.19], "Si205": [-1.36, 2.3, 1.6], "O236": [1.08, 0.88, -2.82], "Si206": [2.24, -1.95, 1.31], "N6": [-0.75, -0.75, 3.4], "O213": [-0.21, 3.4, 1.37], "N12": [1.61, 1.51, 3.15], "O170": [1.66, -3.6, 1.02], "N11": [2.39, -1.55, 3.06], "O159": [3.77, 1.99, 1.2], "O251": [3.71, -2.66, 0.93]}}, "change of HSE06's formation energy in a cell of twice the area, eV": -0.26, "higher_forms_without_the_electronic_search": {"HSE06": [{"eV_higher": 0.04, "net_spin_moment_mu_B": 1, "new_bonds_angstrom": {"Ga157–N267": 2.01, "O160–Si183": 1.78, "O160–N267": 1.3, "O172–Si192": 1.72, "Si179–O246": 1.64, "Si206–O255": 1.63, "Si206–N267": 1.81}, "broken_bonds_angstrom": {"Ga157–O160": 2.93, "O160–Si206": 2.82, "Si192–O255": 2.68, "Si206–O246": 2.76}}], "r²SCAN": [{"eV_higher": 0.18, "net_spin_moment_mu_B": 1, "new_bonds_angstrom": {"Ga157–N267": 2.04, "O160–N267": 1.36, "Ga169–O251": 2.21, "O170–Si206": 1.72, "Si179–O246": 1.67, "Si183–N267": 1.93}, "broken_bonds_angstrom": {"Ga157–O160": 2.89}}, {"eV_higher": 0.32, "net_spin_moment_mu_B": 1, "new_bonds_angstrom": {"O160–N267": 1.41, "Si179–N267": 1.91, "Si183–N267": 1.95}}, {"eV_higher": 0.86, "net_spin_moment_mu_B": 1, "new_bonds_angstrom": {"Ga157–N267": 1.96, "O160–N267": 1.3, "Ga169–O251": 2.28, "O170–Si206": 1.76, "Si179–O246": 1.64, "Si183–O224": 1.84, "Si206–N267": 1.75}, "broken_bonds_angstrom": {"Ga157–O160": 2.78, "O160–Si206": 2.59, "Si206–O246": 2.33}}]}}, {"charge": "+1", "formation_energy_eV": {"HSE06": 3.76, "HISS": 3.7, "r²SCAN": 4.42}, "in_HSE06": {"net_spin_moment_mu_B": 0, "atoms": [{"atom": "N267", "bonds_angstrom": {"O160": 1.473, "Si179": 1.79, "Si183": 1.812}, "bond_angles_degrees": [118.0, 118.0, 123.8], "iao_charge": -0.63}], "new_bonds_angstrom": {"O160–N267": 1.47, "Si179–N267": 1.79, "Si183–N267": 1.81}, "largest_move_of_a_host_atom_angstrom": {"within 5 Å": 0.65, "beyond": 0.38}, "localised_orbitals": [{"eV": -0.5, "spin": "both", "filling": 1.0, "share_on_the_near_atoms": 0.91, "largest_shares": {"N267": 0.55, "O158": 0.09}}], "included_correction_for_periodic_images_eV": 0.14, "near_atoms_angstrom": {"N267": [0.35, -0.14, 0.14], "Si183": [-0.13, 0.25, -1.56], "Si179": [-0.94, -0.54, 1.31], "O160": [1.75, -0.26, 0.59], "O216": [-1.7, 0.91, 1.24], "O212": [-1.26, 1.4, -1.47], "O210": [-0.92, -1.07, -2.07], "O164": [-2.02, -1.62, 0.87], "O246": [0.78, -2.37, 1.2], "O158": [1.56, 2.37, -0.3], "O236": [1.0, 0.79, -2.59], "Ga157": [2.1, 1.59, 1.22], "Si206": [2.22, -1.69, 1.43], "N6": [-0.59, -0.7, 3.09], "Si205": [-1.52, 2.48, 1.61], "O213": [-0.14, 3.26, 1.31], "N12": [1.66, 1.57, 3.16]}}, "change of HSE06's formation energy in a cell of twice the area, eV": 0.06, "higher_forms_without_the_electronic_search": {"HSE06": [{"eV_higher": 0.3, "net_spin_moment_mu_B": 2, "new_bonds_angstrom": {"Si179–N267": 1.83, "Si183–N267": 1.82}}], "r²SCAN": [{"eV_higher": 0.06, "net_spin_moment_mu_B": 2, "new_bonds_angstrom": {"Si179–N267": 1.81, "Si183–N267": 1.81}}, {"eV_higher": 0.13, "net_spin_moment_mu_B": 0, "new_bonds_angstrom": {"Si179–O246": 1.79, "Si179–N267": 1.73, "Si183–N267": 1.84, "O216–N267": 1.53}}, {"eV_higher": 0.38, "net_spin_moment_mu_B": 0, "new_bonds_angstrom": {"Ga157–N267": 1.93, "O160–Si183": 1.66, "O160–N267": 1.48, "Ga169–O251": 2.29, "O170–Si206": 1.85, "Si179–O246": 1.69, "Si206–N267": 1.79}, "broken_bonds_angstrom": {"Ga157–O160": 2.76, "O160–Si206": 2.69}}]}}, {"charge": "0", "formation_energy_eV": {"HSE06": 5.03, "HISS": 5.14, "r²SCAN": 4.94}, "in_HSE06": {"net_spin_moment_mu_B": 1, "atoms": [{"atom": "N267", "bonds_angstrom": {"Si179": 1.72, "Si183": 1.737}, "bond_angles_degrees": [126.9], "iao_charge": -0.75}], "new_bonds_angstrom": {"Si179–N267": 1.72, "Si183–N267": 1.74}, "largest_move_of_a_host_atom_angstrom": {"within 5 Å": 0.14, "beyond": 0.11}, "hirshfeld_spins": {"N267": 0.75}, "hyperfine_couplings_MHz": [{"atom": "N267", "isotope": "N-14", "isotropic": 35.1, "principal_values": [-6.1, -5.4, 116.8]}, {"atom": "Si179", "isotope": "Si-29", "isotropic": 41.2, "principal_values": [37.9, 42.3, 43.3]}, {"atom": "O216", "isotope": "O-17", "isotropic": -21.3, "principal_values": [-43.1, -10.5, -10.3]}, {"atom": "Si183", "isotope": "Si-29", "isotropic": 33.9, "principal_values": [29.6, 35.6, 36.4]}], "localised_orbitals": [{"eV": -0.13, "spin": "up", "filling": 1.0, "share_on_the_near_atoms": 0.7, "largest_shares": {"N267": 0.31, "O158": 0.14, "O160": 0.1, "O164": 0.06}}, {"eV": 0.19, "spin": "down", "filling": 1.0, "share_on_the_near_atoms": 0.91, "largest_shares": {"N267": 0.5, "O160": 0.12, "O158": 0.09}}, {"eV": 3.41, "spin": "down", "filling": 0.0, "share_on_the_near_atoms": 0.97, "largest_shares": {"N267": 0.71}}], "included_correction_for_periodic_images_eV": 0.0, "near_atoms_angstrom": {"N267": [0.0, 0.0, 0.0], "Si179": [-1.06, -0.48, 1.26], "Si183": [-0.41, 0.26, -1.67], "O216": [-1.78, 1.0, 1.29], "O160": [2.49, -0.25, 0.73], "O212": [-1.61, 1.34, -1.58], "O246": [0.9, -2.2, 1.19], "O210": [-1.02, -1.11, -2.28], "O164": [-2.19, -1.56, 0.93], "Ga157": [2.21, 1.47, 1.11], "O236": [0.73, 0.89, -2.65], "O158": [1.65, 2.4, -0.32], "N6": [-0.59, -0.67, 3.06], "Si206": [2.4, -1.62, 1.47], "Si205": [-1.49, 2.54, 1.65], "O213": [-0.08, 3.24, 1.32], "N12": [1.71, 1.58, 3.15]}}, "change of HSE06's formation energy in a cell of twice the area, eV": 0.0}, {"charge": "−1", "formation_energy_eV": {"HSE06": 7.17, "HISS": 7.78, "r²SCAN": 6.54}, "in_HSE06": {"net_spin_moment_mu_B": 0, "atoms": [{"atom": "N267", "bonds_angstrom": {"Si183": 1.7, "Si179": 1.712, "Ga157": 1.998}, "bond_angles_degrees": [110.9, 117.3, 130.7], "iao_charge": -1.1}, {"atom": "N12", "bonds_angstrom": {"Ga24": 1.84, "Ga17": 1.85, "Ga19": 1.853}, "bond_angles_degrees": [112.1, 114.2, 115.3], "iao_charge": -0.92, "iao_charge_in_the_clean_stack": -0.86}, {"atom": "Ga157", "bonds_angstrom": {"O158": 1.803, "O160": 1.804, "O159": 1.904, "N267": 1.998}, "bond_angles_degrees": [88.7, 89.9, 94.2, 100.4, 143.5, 157.2], "iao_charge": 1.14, "iao_charge_in_the_clean_stack": 1.11}], "new_bonds_angstrom": {"Ga157–N267": 2.0, "Si179–N267": 1.71, "Si183–N267": 1.7}, "broken_bonds_angstrom": {"N12–Ga157": 3.23}, "largest_move_of_a_host_atom_angstrom": {"within 5 Å": 1.08, "beyond": 0.39}, "localised_orbitals": [{"eV": 1.11, "spin": "both", "filling": 1.0, "share_on_the_near_atoms": 0.87, "largest_shares": {"N267": 0.59}}], "included_correction_for_periodic_images_eV": 0.1, "near_atoms_angstrom": {"N267": [0.18, 0.15, 0.05], "Si179": [-0.94, -0.43, 1.22], "Si183": [-0.38, 0.32, -1.54], "Ga157": [1.97, 1.0, 0.28], "O216": [-1.86, 0.94, 1.38], "O210": [-1.02, -1.07, -2.13], "O212": [-1.61, 1.38, -1.57], "O164": [-2.0, -1.57, 0.83], "O246": [0.94, -2.27, 1.19], "O160": [2.72, -0.64, 0.23], "O236": [0.72, 0.89, -2.63], "O158": [1.73, 2.52, -0.67], "N6": [-0.56, -0.67, 3.06], "Si206": [2.47, -1.72, 1.34], "O213": [0.01, 3.05, 1.23], "Si205": [-1.45, 2.49, 1.64], "Ga24": [1.2, -0.19, 3.81], "O159": [3.5, 1.66, 1.21], "N12": [1.63, 1.56, 3.44], "Ga17": [0.38, 2.81, 3.99], "Ga19": [3.35, 2.05, 3.91]}}, "change of HSE06's formation energy in a cell of twice the area, eV": -0.03, "higher_forms_without_the_electronic_search": {"r²SCAN": [{"eV_higher": 0.62, "net_spin_moment_mu_B": 0, "new_bonds_angstrom": {"Ga157–N267": 2.09, "O158–Si183": 1.7, "Si179–O210": 1.68, "Si179–N267": 1.71, "Si183–N267": 1.66}, "broken_bonds_angstrom": {"N6–Si179": 3.45, "Ga137–O151": 2.58, "Si183–O210": 2.87}}]}}], "to_add_to_HSE06's_formation_energies_eV": {"with N from GaN that is in equilibrium with the element Ga": 1.12, "with O from amorphous SiO₂ that is in equilibrium with the element Si": -4.29}, "charges_tried_and_not_held": {"HSE06": {"+5": "the charge or a change of bonds went elsewhere in the stack"}, "r²SCAN": {"+5": "a hole lay in the stack's own filled states, wholly or in part"}}, "agreement_of_the_functionals": {"formation_energies_of_one_sign": "5 of 5"}, "run_times": ["r²SCAN relaxation in our DFT code, 11 runs (266 atoms): 59 to 644 s each on 16 vCPUs (AMD EPYC, Intel Xeon, Intel Xeon 6975P-C).", "search of the defect's forms with the learned potential PET-MAD, 2 runs (266 atoms): 279 to 358 s each on 16 vCPUs (AMD EPYC).", "r²SCAN single point with a search for lower states in our DFT code (266 atoms): 203 s on 16 vCPUs (AMD EPYC).", "r²SCAN rough single points on the proposed forms in our DFT code, 4 runs (266 atoms): 109 to 251 s each on 16 vCPUs (AMD EPYC 9755).", "r²SCAN relaxation in our DFT code, 26 runs (266 atoms): 13 to 46 s each on one H100.", "relaxations with a learned potential, and not DFT, 8 runs (266 atoms): 5 to 10 s each on one shared H100.", "r²SCAN single point with a search for lower states in our DFT code, 5 runs (266 atoms): 13 to 50 s each on one H100.", "HSE06 relaxation in our DFT code (266 atoms): 371 s on 16 vCPUs (AMD EPYC).", "HSE06 single point with a search for lower states in our DFT code (266 atoms): 41 s on one H200.", "HSE06 relaxation in our DFT code, 16 runs (266 to 532 atoms): 19 to 99 s each on one H100.", "HSE06 single point with a search for lower states in our DFT code, 10 runs (266 atoms): 39 to 199 s each on one H100.", "HISS single point with a search for lower states in our DFT code, 5 runs (266 atoms): 55 to 212 s each on one H100.", "HISS single point with a search for lower states in our DFT code (266 atoms): 93 s on one H200.", "TASK single point with a search for lower states in our DFT code, 5 runs (266 atoms): 13 to 21 s each on one H100.", "TASK single point with a search for lower states in our DFT code (266 atoms): 142 s on 16 vCPUs (AMD EPYC).", "HSE06 relaxation in our DFT code (532 atoms): 36 s on one H200."]}